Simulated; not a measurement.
{"film": "CuAl", "face": "η₂-CuAl(001)", "precursor": "Cu(P(CH3)3)Cp", "co_reactants": ["Al(CH3)3", "H2"], "abbreviations": {"CpH": "cyclopentadiene, C5H6", "Cp": "cyclopentadienyl, C5H5"}, "about": "A calculated cycle of thermal atomic layer deposition (ALD), in growth on one face of the film itself, so it says nothing of nucleation on another material. Its values are calculated, and use a measurement only where they say so. The precursor and the process may never have been tried, and volatility wasn't calculated. * marks an adsorbed species, (g) a gas and (s) a solid. Formulas show which atoms are joined, and no multiple bonds.", "caveat": "In rev-vdW-DF2's tests of this slab with Cl, CO and an adatom, a finer k-mesh than the energies' moved an energy of adsorption by up to 0.02 eV (1.6%), a wider cell (where the site was the same) by 0.01 eV (1.1%), and more held layers by 0.05 eV (3.6%), where the percentages are of those energies' mean size. The film is taken to be this form of the crystal, though it may grow in another, or be amorphous.", "series": ["Thermal ALD on η₂-CuAl(001) with Al(CH3)3 and then H2, in which the metal's precursor changes", "Thermal ALD on η₂-CuAl(001) from Cu(P(CH3)3)Cp, in which the co-reactant changes", "Thermal ALD from Cu(P(CH3)3)Cp and Al(CH3)3 and then H2, in which the film or its face changes"], "conditions": "Cu(P(CH3)3)Cp at 10 Pa for 2 s, then Al(CH3)3 at 100 Pa for 10 s, then H2 at 100 Pa for 10 s, each followed by 5 s in vacuum. Single Al(CH3)3 units are in equilibrium with larger molecules, which are taken to land as such units with no barrier.", "method": {"slab": "The slab was cut from the crystal at rev-vdW-DF2's lattice (a = 12.064, b = 4.085, c = 6.914 Å), and is 11.3 Å thick, with its lowest 70% of atoms held and Al and Cu outermost. That cell is monoclinic, with β = 124.9°. In rev-vdW-DF2 it had the lowest surface energy of 43 endings of 6 low-index faces that aren't polar, each in its smallest cell, at chemical potentials midway between those of the film's equilibria with its two neighbouring solids.", "dft": "Plane-wave PAW DFT in our DFT code. Each adsorbed fragment and each step was calculated alone on a slab about 11 to 14 Å wide. Learned potentials proposed poses and paths, and rev-vdW-DF2 gave the structures and the adsorbates' harmonic vibrations. r²SCAN+rVV10, optB88-vdW and RPBE are single points on those. optB88-vdW is close kin to rev-vdW-DF2, so their agreement shows little. RPBE has no dispersion, and can leave a molecule unbound on those structures, which acts as a false barrier to its landing, so its kinetics means little for bulky precursors.", "network": "The steps were listed by rule: the loss of each ligand, the scissions of small fragments, chosen transfers of H and of ligands, and the ways to volatile products. A step outside that list may be faster. A metal complex or silane that any of our cycles doses is taken only in the pose in which it lands, even where a step makes it on the face. Some have a form that is lower by 0.2 to about 2 eV, so such a step can be far too slow. A larger ligand breaks down only by the one or two routes that a rough search with the learned potential PET-MAD found easiest, and takes H in one order. That choice matters: for one Ru precursor, adding other cycles' carbon fragments cut the growth 7 to 600 times, and the precursor's own deposition thousands of times. The co-reactant by itself runs on all this cycle's steps, which depend on the precursor's ligands, so its own deposit, and whether growth counts as self-limited, can differ greatly between cycles on one face.", "rates": "Harmonic transition-state theory, on the adsorbates' own modes less a saddle's lowest, with those under 50 cm⁻¹ raised to that, and ideal gases with their full entropy. There's no tunnelling, and equivalent paths count once. Diffusion and a molecule's landing in its adsorbed state are assumed to have no barrier. An atom joins or leaves a solid, with no barrier, as a bare adatom. On a flat face a lone one usually lies well above the solid, so the last ligand may leave more easily at a real step or island. A metal atom can also do so with one of the face's O, as at a kink, and in a further run with one halogen. Either can give etching, which may or may not be real. Where DFT's layers of a compound film's own elements, or of Al or Zn, gather into islands, atoms also pass straight between those and the solids, which can speed etching as well as growth, though a step's values are a lone adatom's. Other atoms first have to leave theirs.", "simulation": "Our own mean-field rate equations, with 15 sites a nm² and nothing fitted to measurements, ran from the clean face for up to 100 cycles. Residues can go on building up for thousands, so even a growth that isn't marked as still changing may later fall, or stop. By-products never return, one with a metal, Si or B but no C or H leaves no faster than its vapour pressure in that functional allows (where it isn't also a reactant, and the calculated solids and 100 Pa of O2 can make it up; RPBE's is often many powers of ten above the others', and can give false etching), and the face keeps its structure. In a cycle, residues stay on top and block the face, and a solid that their chemical potentials favour is only noted. The precursor was also run by itself, on the steps that all its cycles on this face share, and once more with its metal's carbides, nitrides, oxides and phosphides free to grow and one atomic layer of the film within reach. Any carbon of its own can also become graphite, with no barrier, in a third such run, and in no other. In those three its own O, and its N except on a nitride, are crowded as its other fragments are. No other solid has a surface of its own, so the model can miss the growth of an oxide that ends a real window. The cycles ended sooner only where they repeated exactly, or were very slow to integrate. Any others are marked as still changing if their deposit varied by over 5% plus 0.005 atoms a nm² in the last 30, unless they swing. A swing's mean can depend on the time steps. The metal and each calculated compound of the film's two elements can grow, with no barrier to nucleation or to mixing, though a bare metal atom reaches a compound only through its pure solid, and one atomic layer of the earlier film can react in each cycle, or in the whole of a reactant's run by itself. Many windows rest on that depth. Bare foreign adatoms that are under 1e-20 a site name no solid, unless the face also holds islands of them, or bare carbon chains.", "crowding": "A fragment's binding weakens as in DFT's layers of it, or of one with the same two or more atoms other than H, and steeply beyond the densest, which a small cell can make too sharp for a large ligand. Any other, and NH3, is raised by the layer's spreading pressure times its van der Waals footprint, and if it's volatile by at most its binding. Any attraction in DFT's layers is left out, unless single atoms gather into islands. A gas with a calculated vapour pressure counts as volatile above 1e-4 Pa, a sharp switch that can itself start or stop the growth. Only this cycle's own layers lend their curves, so another cycle on this face may crowd the same fragment differently. A molecule that may lie on top of the layer takes almost no room, so one that evaporates slowly can pile up past a layer. A metal complex's saddle is raised as its reactants are, and any other by the mean of its two sides. There are no hydrogen bonds between unlike species, so NH3 and H2O are hindered too much. In 5678 of our rev-vdW-DF2 calculations of a fragment or a saddle in a layer of another, made after this rule was chosen, the mean rise was 0.52 eV, and 0.80 eV by this rule, whose mean error was 0.50 eV (77% of the rises' mean size). 40% of those layers were of O, CO, Cl or F, and 75% on pure metals. A full layer can jam, since a step's products need their whole size in it, which can give a false lack of growth. Growth can be very sensitive to those sizes: making one residue 7% smaller cut one cycle's a hundredfold, and giving fragments that differ only in H their own sizes, in place of one, moved some onsets by over 200 K, in several functionals alike. The model also assumes that H crowds only H, that bare metal atoms crowd only each other, that a co-reactant's own O, N, halogen, Si, B, Al or Zn species crowd only each other (but for O beside a halide or oxide precursor), and that all the rest crowd each other. In DFT's layers those groups do crowd each other. The assumption stands in for a real layer's defects and for reactions on top of it, so the groups' amounts can add up to more than a real face holds. One further run has a single group. Where a layer was calculated in two cells, and its lone fragment binds more strongly in the wider one than in the narrower, that gain is left out, as is any smaller repulsion."}, "checks_against_measurements": ["This model missed our pass mark against published processes (70% of each outcome right, and temperatures within 50 K, better than guessing their median and 75% in order). So did an earlier version, whose cases guided its changes. It ran at its own doses, on flat faces, and is fitted to no case, but wasn't built blind to any. Growth counted, self-limited or not, at any temperature that the paper tried, unless one foreign solid stayed favoured. The figures are rev-vdW-DF2's. Its new cases are too few for a pass. Of 6 processes that grew the metal, it grew it in 3, but all of those are just old cases with one more dose. In 6 that grew an oxide or a nitride, it grew no metal, but nothing else either. For 7 precursors, its temperatures of decomposition were a mean 219 K from the published ones (42% of the absolute temperature; +162 K with its sign), or 120 K (23%; +40 K) if their carbon can become graphite, against 85 K for guessing their median. Many of the published ones are only upper bounds, and one is disputed. On the old cases, which are no test of the changes, it grew the metal in 19 of the 24 that did (RPBE in 4, and rev-vdW-DF2 in 2 if every adsorbate crowds every other), and wrongly in 3 of the 11 that didn't. It was off by 78 K (16%; +58 K) in 18 lowest reported temperatures of growth, against 47 K for guessing, and by 267 K (50%; +255 K) in 8 of decomposition, or 126 K (24%; +37 K) with graphite, against 86 K. Temperatures outside 50 to 650 °C count as those ends, and without graphite 9 of the 15 precursors didn't decompose below 650 °C. Most of the processes that grew the metal burn the ligands of Ru, Rh or Ir, and none confirms the model's growth from a chloride, or of a silicide or an aluminide.", "The model also missed our pass mark on published processes for Co, Cu, Ni, Pt, W and four nitrides, with no silicide or aluminide among them. They were listed beforehand, but the model was then changed after runs on closely related cycles, and a few weren't calculated. In rev-vdW-DF2 it grew the metal in 13 of 15 that did (7 if every adsorbate crowds every other, and 4 in RPBE), though two of those were only a Cu precursor's own decomposition. The count stayed at 13 until more of nitrogen's steps were added, which made it 14, but that came after these results had been seen, so the gain is no test. It grew the metal in just 2 of 12 more that had been set aside as poorer tests. It grew a conducting nitride in 2 of 10 that did, and only from 450 °C. Of 28 that gave an oxide, another nitride or nothing, it wrongly grew the conductor in 11 (4 with that crowding), and nothing in 14. With O₂ or O₃ as the only co-reactant, all 12 processes of Co, Cu, Ni and W really gave oxides, but it gave the metal in 7. It was off by a mean 122 K (23% of the absolute temperature; +89 K with its sign) in 11 lowest reported temperatures of growth, most of all on the nitrides, against 79 K for guessing their median. In 11 temperatures of decomposition, many only bounds and none on Cu or Ni, it was off by 264 K (51%; +264 K), or 135 K (26%; +84 K) with graphite, against 66 K. Those figures count as 650 °C the 2 that didn't grow below that, and the 7 that didn't decompose (1 with graphite).", "Against the tabulated enthalpies of 26 whole reactions of 12 precursors (halides, carbonyls and RuO₄), for each molecule of precursor, the mean absolute error was 1.57 eV (47% of the mean size) in rev-vdW-DF2, 1.59 (47%) in r²SCAN+rVV10, 1.94 (57%) in optB88-vdW and 1.76 (52%) in RPBE. Every one was too far uphill in every method, so the methods' spread doesn't show this error. VASP repeated three of them in all but RPBE, and was a further 0.05 to 0.36 eV uphill (2% to 13% of the error). In rev-vdW-DF2, 93 differences between them of over 0.3 eV (5.1 on average) were 15% off, and 95% had the right sign. So rev-vdW-DF2 missed our pass mark (0.5 eV and 15%). For 3 that burn two precursors' ligands, the mean absolute error was 5.53 eV (8.9% of the mean size) in rev-vdW-DF2, 4.46 (7.1%) in r²SCAN+rVV10, 5.67 (9.1%) in optB88-vdW and 4.88 (7.8%) in RPBE. So rev-vdW-DF2 missed our pass mark (the same).", "Against 15 barriers of small molecules on Ru, Rh, Ir and NiAl, derived from measurements (three are those of functionals that match molecular beams, one of them RPBE), the mean absolute error was 0.41 eV (46% of the mean size) in rev-vdW-DF2, 0.50 (55%) in r²SCAN+rVV10, 0.35 (39%) in optB88-vdW and 0.16 (18%) in RPBE. On average rev-vdW-DF2 put the 7 from the gas 0.56 eV (77%) too low, the 5 splittings on the surface 0.29 eV (31%) too low and the 3 recombinations 0.28 eV (22%) too high. In rev-vdW-DF2, 29 differences between them of over 0.2 eV (0.87 on average) were 58% off, and 86% had the right sign. So rev-vdW-DF2 missed our pass mark (0.2 eV and 25%, with differences under 50% off and 85% right in sign). RPBE met it. Trends between faces are barely tested. No measured case had a halogen, a precursor or a large ligand, or was on Mo or a silicide.", "Against 9 binding energies of H, O and small molecules on Ru, Rh and Ir, derived from measurements, the mean absolute error was 0.33 eV (29% of the mean size) in rev-vdW-DF2, 0.49 (43%) in r²SCAN+rVV10, 0.33 (29%) in optB88-vdW and 0.29 (25%) in RPBE. In rev-vdW-DF2, all of them were too strong. RPBE's error is mostly that of NH₃ and two alkanes, which it binds too weakly or not at all. In rev-vdW-DF2, 7 differences between them of over 0.2 eV (0.61 on average) were 25% off, and 100% had the right sign. So rev-vdW-DF2 missed our pass mark (0.2 eV and 25%, with differences under 50% off and 85% right in sign). Trends between faces are barely tested. No measured case had a halogen, a precursor or a large ligand, or was on Mo or a compound."], "this_network": {"fragments": 70, "steps": {"with a saddle": 87, "with no saddle on their lowest proposed path": 3, "with an estimated top": 1}, "layers": 13}, "how_steps_are_given": "Each functional's list is the reaction energy and the barrier (electronic, in eV), and log10 of the rate constant per second at 200, 300 and 400 °C. All are for the bare face, and count from reactants that lie apart, so crowding changes them. A rate is the constant times each reactant's coverage, and a landing's is for one site at its dose's pressure. The bonds and the prefactor are rev-vdW-DF2's, and the prefactor goes with the electronic barrier at 300 °C. The lists of fastest steps rank only scissions, chosen transfers and desorption, and not additions or most other reverse steps, which may be faster.", "cycle": {"simulation": "rev-vdW-DF2's at 300 °C", "outcome": "self-limited growth, off the film's composition, with solid C favoured; a dose converts or removes nearly all of the main solid within reach, so the amounts may depend on that assumed depth", "its last cycle's balance for each Cu atom, to two figures, without traces but with side reactions, which an endless supply of gas can make huge": "Cu(P(CH3)3)Cp(g) + Al(CH3)3(g) + 0.13 H2(g) → 0.22 Cu3Al(s) + 0.29 Cu(s) + 0.74 AlCp(g) + 0.25 CpH(g) + P(CH3)3(g) + 3 CH3(g)", "route": "One closed route along that cycle's net flows, for one unit of Cu3Al. Others run beside it, so its net reaction needn't be the balance. By rev-vdW-DF2's free energies, about 1e-2 Pa of each by-product would stop it, and the model lets none build up. On balance this route takes up no H2.", "net": {"reaction": "3 Cu(P(CH3)3)Cp(g) + 4 Al(CH3)3(g) → Cu3Al(s) + 3 AlCp(g) + 3 P(CH3)3(g) + 12 CH3(g)", "electronic energy, and free energy at 200, 300 and 400 °C with each gas at 1 bar, in eV": {"rev-vdW-DF2": [21.83, 13.79, 12.38, 10.99], "r²SCAN+rVV10": [20.62, 12.58, 11.17, 9.78], "optB88-vdW": [21.62, 13.58, 12.17, 10.78], "RPBE": [20.36, 12.32, 10.91, 9.52]}, "agreement": "The functionals agree on the sign at 300 °C, where they differ by up to 1.47 eV, or 13% of its mean size.", "by_other_methods": {"about": "Enthalpy at 298 K, partly from measurement. The gases and the solid's free atoms are in each method, in Gaussians, with rev-vdW-DF2's vibrations. The atoms condense by their elements' measured enthalpies of sublimation (CRC Handbook, 2000), and a compound forms from its elements in rev-vdW-DF2. It has no spin–orbit coupling, whose lowering of a heavy atom would put deposition further downhill. No rate or simulation uses it. Against the tabulated enthalpies of 12 reductions of gaseous halides and oxides by H₂, the mean absolute error was 0.46 eV (20% of the mean size) in ωB97M-V, 0.55 (23%) in ωB97M(2) and 0.35 (15%) in CCSD(T). So ωB97M-V missed our pass mark (0.5 eV and 15%). On the 26 reactions by which the slabs' methods were checked, the mean absolute error was 0.72 eV (21% of the mean size) in ωB97M-V, 0.85 (25%) in ωB97M(2) and 0.32 (9.4%) in CCSD(T). On the 3 that burn ligands, the mean absolute error was 1.68 eV (2.7% of the mean size) in ωB97M-V, 1.68 (2.7%) in ωB97M(2) and 0.32 (2.1%) in CCSD(T) (on the 1 that gave a value). No scored case had Rh or Ir.", "enthalpy_at_25_°C_eV": {"CCSD(T)": 22.49, "ωB97M-V": 21.42, "ωB97M(2)": 22.96}}}, "doses": [{"dose": "Cu(P(CH3)3)Cp", "sum": "3 Cu3Al(s) + 3 Cu(P(CH3)3)Cp(g) → 12 Cu(s) + 3 AlCp(g) + 3 P(CH3)3(g)", "steps": [{"step": "Cu(P(CH3)3)Cp(g) → Cu(P(CH3)3)(Cp)*", "times": "3", "rev-vdW-DF2": [-1.92, 0.0, 3.8, 3.7, 3.7], "r²SCAN+rVV10": [-2.04, 0.0, 3.8, 3.7, 3.7], "optB88-vdW": [-2.07, 0.0, 3.8, 3.7, 3.7], "RPBE": [-0.37, 0.0, 1.8, 1.3, 1.0]}, {"step": "Cu(P(CH3)3)(Cp)* → Cu(Cp)* + P(CH3)3*", "times": "3", "rev-vdW-DF2": [-0.53, 0.11, 11.2, 11.4, 11.6], "r²SCAN+rVV10": [-0.66, 0.15, 10.8, 11.1, 11.3], "optB88-vdW": [-0.48, 0.09, 11.4, 11.6, 11.7], "RPBE": [-0.73, 0.21, 10.2, 10.6, 10.8], "bonds_at_the_saddle": "Cu–P 2.59 Å", "log10_prefactor": 12.4}, {"step": "Cu(Cp)* → Cu* + (Cp)*", "times": "3", "rev-vdW-DF2": [0.07, 0.45, 7.4, 8.2, 8.8], "r²SCAN+rVV10": [0.45, 0.76, 4.2, 5.5, 6.5], "optB88-vdW": [-0.06, 0.34, 8.6, 9.2, 9.6], "RPBE": [0.24, 0.64, 5.5, 6.6, 7.4], "bonds_at_the_saddle": "Cu–C 2.72 Å", "log10_prefactor": 12.2}, {"step": "P(CH3)3* → P(CH3)3(g)", "times": "3", "rev-vdW-DF2": [1.37, 1.37, 2.6, 5.0, 6.5], "r²SCAN+rVV10": [1.52, 1.52, 1.0, 3.6, 5.4], "optB88-vdW": [1.42, 1.42, 2.0, 4.5, 6.1], "RPBE": [0.62, 0.62, 10.6, 11.5, 12.1], "log10_prefactor": 17.0}, {"step": "Cu* → Cu(s)", "times": "3", "reaction_energy_eV": {"rev-vdW-DF2": -0.56, "r²SCAN+rVV10": -0.84, "optB88-vdW": -0.5, "RPBE": -0.47}}, {"step": "Cu3Al(s) → 3 Cu(s) + Al*", "times": "3", "reaction_energy_eV": {"rev-vdW-DF2": 0.91, "r²SCAN+rVV10": 1.19, "optB88-vdW": 0.76, "RPBE": 0.98}}, {"step": "Al* + (Cp)* → Al(Cp)*", "times": "3", "note": "Its top isn't a converged saddle, but is held where a learned potential's was.", "rev-vdW-DF2": [0.49, 0.55, 6.8, 7.9, 8.6], "r²SCAN+rVV10": [0.46, 0.53, 7.0, 8.0, 8.7], "optB88-vdW": [0.54, 0.56, 6.7, 7.7, 8.4], "RPBE": [0.02, 0.45, 7.8, 8.7, 9.2], "log10_prefactor": 12.7}, {"step": "Al(Cp)* → AlCp(g)", "times": "3", "rev-vdW-DF2": [1.3, 1.3, 2.5, 4.7, 6.3], "r²SCAN+rVV10": [1.39, 1.39, 1.5, 3.9, 5.6], "optB88-vdW": [1.35, 1.35, 2.0, 4.3, 5.9], "RPBE": [0.81, 0.81, 7.7, 9.0, 9.9], "log10_prefactor": 16.1}]}, {"dose": "Al(CH3)3", "sum": "12 Cu(s) + 4 Al(CH3)3(g) → 4 Cu3Al(s) + 12 CH3(g)", "steps": [{"step": "Al(CH3)3(g) → Al(CH3)3*", "times": "4", "rev-vdW-DF2": [-1.25, 0.0, 5.0, 4.9, 4.9], "r²SCAN+rVV10": [-1.51, 0.0, 5.0, 4.9, 4.9], "optB88-vdW": [-1.26, 0.0, 5.0, 4.9, 4.9], "RPBE": [-0.37, 0.0, 2.8, 2.4, 2.1]}, {"step": "Al(CH3)3* → Al(CH3)2* + CH3*", "times": "4", "rev-vdW-DF2": [-0.28, 0.05, 12.3, 12.4, 12.4], "r²SCAN+rVV10": [-0.12, 0.11, 11.6, 11.9, 12.0], "optB88-vdW": [-0.32, 0.03, 12.5, 12.6, 12.6], "RPBE": [-0.28, 0.04, 12.4, 12.5, 12.6], "bonds_at_the_saddle": "Al–C 2.78 Å", "log10_prefactor": 12.8}, {"step": "Al(CH3)2* → Al(CH3)* + CH3*", "times": "4", "rev-vdW-DF2": [-0.18, 0.36, 9.6, 10.2, 10.7], "r²SCAN+rVV10": [0.06, 0.47, 8.4, 9.3, 9.9], "optB88-vdW": [-0.29, 0.32, 10.1, 10.7, 11.1], "RPBE": [-0.4, 0.3, 10.3, 10.8, 11.3], "bonds_at_the_saddle": "Al–C 3.56 Å", "log10_prefactor": 13.5}, {"step": "Al(CH3)* → Al* + CH3*", "times": "4", "rev-vdW-DF2": [-0.15, 0.39, 7.7, 8.5, 9.0], "r²SCAN+rVV10": [-0.12, 0.43, 7.3, 8.1, 8.7], "optB88-vdW": [-0.17, 0.39, 7.8, 8.5, 9.0], "RPBE": [0.01, 0.63, 5.2, 6.3, 7.1], "bonds_at_the_saddle": "Al–C 3.16 Å", "log10_prefactor": 11.9}, {"step": "CH3* → CH3(g)", "times": "12", "rev-vdW-DF2": [2.46, 2.46, -9.4, -5.0, -2.0], "r²SCAN+rVV10": [2.31, 2.31, -7.8, -3.7, -0.9], "optB88-vdW": [2.5, 2.5, -9.7, -5.3, -2.2], "RPBE": [2.09, 2.09, -5.4, -1.8, 0.8], "log10_prefactor": 16.6}, {"step": "3 Cu(s) + Al* → Cu3Al(s)", "times": "4", "reaction_energy_eV": {"rev-vdW-DF2": -0.91, "r²SCAN+rVV10": -1.19, "optB88-vdW": -0.76, "RPBE": -0.98}}]}]}, "competing_reactions": {"fastest_steps_of_each_reactant_and_ligand": {"Cu(P(CH3)3)(Cp)*": [{"step": "Cu(P(CH3)3)(Cp)* → Cu(P(CH3)3)* + (Cp)*", "note": "Its lowest proposed path had no saddle. Any further barrier is the height of a pose on that path over the lowest one.", "rev-vdW-DF2": [-0.8, 0.0, 13.0, 13.1, 13.1], "r²SCAN+rVV10": [-0.7, 0.0, 13.0, 13.1, 13.1], "optB88-vdW": [-0.82, 0.0, 13.0, 13.1, 13.1], "RPBE": [-0.92, 0.0, 13.0, 13.1, 13.1], "log10_prefactor": 13.1}, {"step": "Cu(P(CH3)3)(Cp)* → Cu(Cp)* + P(CH3)3*", "values": "as above"}, {"step": "Cu(P(CH3)3)(Cp)* + H* → Cu(P(CH3)3)* + CpH*", "note": "Its top is the highest of several saddles.", "rev-vdW-DF2": [-1.02, 0.64, 6.3, 7.4, 8.1], "r²SCAN+rVV10": [-0.99, 0.71, 5.5, 6.7, 7.6], "optB88-vdW": [-0.99, 0.63, 6.4, 7.4, 8.2], "RPBE": [-1.08, 0.6, 6.7, 7.7, 8.4], "bonds_at_the_saddle": "Cu–C 2.48 Å, C–H 1.68 Å", "log10_prefactor": 13.0}, {"step": "Cu(P(CH3)3)(Cp)* → Cu(P(CH3)3)Cp(g)", "rev-vdW-DF2": [1.92, 1.92, -1.5, 1.9, 4.2], "r²SCAN+rVV10": [2.04, 2.04, -2.8, 0.8, 3.4], "optB88-vdW": [2.07, 2.07, -3.1, 0.6, 3.1], "RPBE": [0.37, 0.37, 13.0, 13.1, 13.1], "log10_prefactor": 18.8}], "Al(CH3)3*": [{"step": "Al(CH3)3* → Al(CH3)2* + CH3*", "values": "as above"}, {"step": "Al(CH3)3* → Al(CH3)3(g)", "rev-vdW-DF2": [1.25, 1.25, 5.7, 7.9, 9.4], "r²SCAN+rVV10": [1.51, 1.51, 2.9, 5.6, 7.4], "optB88-vdW": [1.26, 1.26, 5.6, 7.8, 9.3], "RPBE": [0.37, 0.37, 13.0, 13.1, 13.1], "log10_prefactor": 18.9}], "H2*": [{"step": "H2* → H2(g)", "rev-vdW-DF2": [0.05, 0.05, 12.0, 12.0, 11.9], "r²SCAN+rVV10": [0.05, 0.05, 12.1, 12.0, 11.9], "optB88-vdW": [0.06, 0.06, 11.9, 11.9, 11.8], "RPBE": [-0.01, 0.0, 12.7, 12.5, 12.4], "log10_prefactor": 12.4}, {"step": "H2* → 2 H*", "rev-vdW-DF2": [-0.36, 0.49, 6.2, 6.9, 7.3], "r²SCAN+rVV10": [-0.34, 0.64, 4.6, 5.6, 6.2], "optB88-vdW": [-0.46, 0.47, 6.5, 7.1, 7.5], "RPBE": [-0.26, 0.63, 4.7, 5.7, 6.3], "bonds_at_the_saddle": "H–H 0.97 Å", "log10_prefactor": 11.2}], "P(CH3)3*": [{"step": "P(CH3)3* → P(CH3)3(g)", "values": "as above"}, {"step": "P(CH3)3* → P(CH3)2* + CH3*", "rev-vdW-DF2": [-0.59, 1.73, -4.1, -1.0, 1.2], "r²SCAN+rVV10": [-0.48, 1.98, -6.8, -3.2, -0.7], "optB88-vdW": [-0.68, 1.69, -3.8, -0.7, 1.4], "RPBE": [-0.58, 1.86, -5.6, -2.2, 0.2], "bonds_at_the_saddle": "C–P 2.41 Å", "log10_prefactor": 14.2}], "(Cp)*": [{"step": "(Cp)* → cyclo[CCHCHCHCH]* + H*", "rev-vdW-DF2": [0.1, 1.41, -0.6, 1.7, 3.4], "r²SCAN+rVV10": [0.19, 1.52, -1.7, 0.8, 2.6], "optB88-vdW": [0.0, 1.41, -0.5, 1.8, 3.4], "RPBE": [0.16, 1.37, -0.2, 2.1, 3.7], "bonds_at_the_saddle": "C–H 1.66 Å", "log10_prefactor": 14.1}], "CH3*": [{"step": "CH3* → CH2* + H*", "rev-vdW-DF2": [0.47, 1.75, -4.9, -2.0, 0.1], "r²SCAN+rVV10": [0.65, 1.89, -6.4, -3.1, -0.9], "optB88-vdW": [0.37, 1.79, -5.3, -2.3, -0.1], "RPBE": [0.61, 1.88, -6.2, -3.0, -0.8], "bonds_at_the_saddle": "C–H 1.62 Å", "log10_prefactor": 13.5}, {"step": "CH3* → CH3(g)", "values": "as above"}]}, "the_precursor_alone": {"about": "One dose and purge of the precursor on the clean face at 400 °C, in rev-vdW-DF2's simulation.", "gases_given_off_less_taken_up_per_nm2": {"Cu(P(CH3)3)Cp(g)": -15, "P(CH3)3(g)": 15, "AlCp(g)": 7.5, "CpH(g)": 4.0, "H2(g)": 1.3}, "left_on_each_nm2": {"Cu*": 8.2, "cyclo[CCCHCHCH]*": 3.3}, "one_of_its_routes": "Cu(P(CH3)3)Cp(g) → Cu(s) + 2/3 CpH(g) + P(CH3)3(g) + 1/3 cyclo[CCCHCHCH]*", "steps": [{"step": "Cu(P(CH3)3)Cp(g) → Cu(P(CH3)3)(Cp)*", "values": "as above"}, {"step": "Cu(P(CH3)3)(Cp)* → Cu(P(CH3)3)* + (Cp)*", "values": "as above"}, {"step": "Cu(P(CH3)3)* → Cu* + P(CH3)3*", "rev-vdW-DF2": [0.34, 0.83, 3.8, 5.4, 6.4], "r²SCAN+rVV10": [0.5, 0.99, 2.1, 4.0, 5.2], "optB88-vdW": [0.28, 0.77, 4.4, 5.8, 6.8], "RPBE": [0.43, 0.99, 2.1, 3.9, 5.2], "bonds_at_the_saddle": "Cu–P 3.75 Å", "log10_prefactor": 12.6}, {"step": "(Cp)* → cyclo[CCHCHCHCH]* + H*", "times": "1/3", "values": "as above"}, {"step": "cyclo[CCHCHCHCH]* → cyclo[CCCHCHCH]* + H*", "times": "1/3", "rev-vdW-DF2": [0.37, 1.75, -4.1, -1.1, 1.0], "r²SCAN+rVV10": [0.35, 1.67, -3.3, -0.4, 1.6], "optB88-vdW": [0.34, 1.86, -5.4, -2.1, 0.1], "RPBE": [0.5, 1.91, -5.8, -2.5, -0.2], "bonds_at_the_saddle": "C–H 1.76 Å", "log10_prefactor": 14.3}, {"step": "(Cp)* + H* → CpH*", "times": "2/3", "rev-vdW-DF2": [-0.22, 0.65, 5.3, 6.4, 7.2], "r²SCAN+rVV10": [-0.29, 0.68, 5.0, 6.2, 7.0], "optB88-vdW": [-0.17, 0.67, 5.2, 6.3, 7.2], "RPBE": [-0.17, 0.65, 5.4, 6.5, 7.3], "bonds_at_the_saddle": "C–H 1.70 Å", "log10_prefactor": 12.2}, {"step": "CpH* → CpH(g)", "times": "2/3", "rev-vdW-DF2": [1.64, 1.64, 1.1, 4.0, 6.1], "r²SCAN+rVV10": [1.73, 1.73, 0.2, 3.3, 5.4], "optB88-vdW": [1.73, 1.73, 0.2, 3.3, 5.4], "RPBE": [0.63, 0.63, 11.9, 13.0, 13.1], "log10_prefactor": 18.5}, {"step": "P(CH3)3* → P(CH3)3(g)", "values": "as above"}, {"step": "Cu* → Cu(s)", "values": "as above"}]}, "by_thermodynamics": {"about": "Each reactant's most favourable overall reaction by itself or with the film, whatever its rate, among the calculated solids and this network's gases, by rev-vdW-DF2's free energy at 300 °C.", "Cu(P(CH3)3)Cp": {"reaction": "67/5 CuAl(s) + Cu(P(CH3)3)Cp(g) → 8/5 Cu9Al4(s) + 3/2 Al4C3(s) + AlP(s) + 7/2 CH4(g)", "electronic energy, and free energy at 200, 300 and 400 °C with each gas at 1 bar, in eV": {"rev-vdW-DF2": [-5.16, -6.55, -6.78, -7.01], "r²SCAN+rVV10": [-5.78, -7.17, -7.4, -7.63], "optB88-vdW": [-5.94, -7.33, -7.56, -7.79], "RPBE": [-3.46, -4.85, -5.08, -5.31]}, "agreement": "The functionals agree on the sign at 300 °C, where they differ by up to 2.48 eV, or 37% of its mean size."}, "Al(CH3)3": {"reaction": "Al(CH3)3(g) → 1/4 Al4C3(s) + 9/4 CH4(g)", "electronic energy, and free energy at 200, 300 and 400 °C with each gas at 1 bar, in eV": {"rev-vdW-DF2": [-1.58, -1.92, -1.98, -2.05], "r²SCAN+rVV10": [-1.71, -2.04, -2.11, -2.17], "optB88-vdW": [-1.54, -1.87, -1.94, -2.01], "RPBE": [-1.28, -1.62, -1.69, -1.75]}, "agreement": "The functionals agree on the sign at 300 °C, where they differ by up to 0.42 eV, or 22% of its mean size."}, "H2": "none"}, "decomposition_in_the_gas": {"method": "Single points in Gaussian bases in our DFT code, on PBE0-D3(BJ) structures, for the single steps that a search with the learned potential OrbMol-v2 found likeliest. Saddles have transition-state theory's rates, and bonds that break without one a ceiling, from rejoining at every collision. The rates are for 10 Pa of the vapour in 100 Pa of N2, and are forward ones alone, so less is lost where the products rejoin. Surfaces, chains and routes of several steps aren't counted, and can be far faster. Against 5 measured rates of silanes' and aluminium alkyls' eliminations at high pressure, the rates were off by a mean factor of 18.1 in ωB97M-V, 19.8 in PBE0-D3(BJ) and 86.0 in r²SCAN-D4. As free-energy barriers, in ωB97M-V, 8 differences between them of over 0.2 eV (0.68 on average) were 29% off, and 100% had the right sign. So ωB97M-V missed our pass mark (tenfold, with differences under 50% off and 85% right in sign). No transition metal's rate was checked, nor the slowing at low pressure. These rates aren't in the simulation.", "Cu(P(CH3)3)Cp": {"fastest_at_400_°C": "Cu(P(CH3)3)Cp → CuCp + P(CH3)3", "doubts": ["Some of these results are doubtful; see the notes after them."], "log10 of a ceiling on the calculated channels' forward rate per second at 200, 300 and 400 °C": {"ωB97M-V": [-5.2, -1.2, 1.6], "PBE0-D3(BJ)": [-7.0, -2.7, 0.3], "r²SCAN-D4": [-10.7, -5.7, -2.3], "ωB97M(2)": [-9.4, -4.7, -1.4], "CCSD(T)": [-8.1, -3.6, -0.4]}, "notes_on_the_results": {"doubts": ["ωB97M-V's energy of Cu(P(CH3)3)Cp → CuCp + P(CH3)3 is 26 kJ/mol below CCSD(T)'s 240 (both electronic), so the main value is unsure."]}}, "Al(CH3)3": {"fastest_at_400_°C": "Al(CH3)3 → Al(CH3)2 + CH3", "log10 of a ceiling on the calculated channels' forward rate per second at 200, 300 and 400 °C": {"ωB97M-V": [-21.6, -14.8, -9.9], "PBE0-D3(BJ)": [-18.9, -12.6, -8.1], "r²SCAN-D4": [-17.6, -11.4, -7.1], "ωB97M(2)": [-21.1, -14.3, -9.6], "CCSD(T)": [-20.3, -13.7, -9.0]}}, "H2": {"fastest_at_400_°C": "H2 → 2 H", "log10 of a ceiling on the calculated channels' forward rate per second at 200, 300 and 400 °C": {"ωB97M-V": [-39.8, -31.6, -25.8], "PBE0-D3(BJ)": [-38.0, -30.1, -24.5], "r²SCAN-D4": [-39.4, -31.3, -25.6], "ωB97M(2)": [-39.8, -31.6, -25.8], "CCSD(T)": [-40.2, -31.9, -26.1]}}}}, "simulated_growth": {"about": "Simulated every 25 °C. Growth is the metal's atoms a nm² in the last cycle, and counts from 0.15. It's unlimited, as in chemical vapour deposition, if it's over 30 or if a dose of the precursor by itself still deposits over a quarter as much after 200 to 1,900 s of it, on the shared steps, which lack any traps or routes that this cycle's add. That deposit may then still be changing, by tenfold or more. What one reactant deposits otherwise is named at about that share, and etching is a net loss of the metal. Such rates assume an endless supply of gas. Self-limited growth needn't be saturated, since the cycle may clear the residues that stop a reactant by itself. A window is where growth is self-limited, the metal's share of the deposit is within 9 at.% of the film's, the precursor doesn't go on depositing with its residues, and no foreign solid is named. One is named only if it's favoured at the end of every dose (in unlimited growth, of the precursor's), among the elements and the incomplete set of compounds, nearly all binary, that were calculated. The face also has to hold over one atom a nm² of each of its foreign elements, even if only in whole ligands, so a solid may be favoured within a window too. Of several, the one that gains most for each of its atoms is named, though another may be more stable. Where the cycles swing, and no solid passes that test in all of them, one that passes it in over half of them is named. Wherever growth passed those tests as self-limited, up to five cycles were also run with the precursor's dose 100 times as long, and likewise with that of any co-reactant with Al or Zn. The precursor's part of a deposit is its metal, and that co-reactant's is all the rest. Unless that part was then under 4.5 atoms a nm², or under 7.5 times the usual growth, whole runs followed with the dose 10 and 100 times as long, and one that swings gives its mean. A rise from one length to the next is steep if each usual dose's length adds over 0.15 atoms a nm², and over a quarter of the usual growth. Growth doesn't count as self-limited where that part passes 45 atoms a nm² (80 for the precursor on a metal, with a co-reactant of Si or B, or with one of Al or Zn where the precursor alone deposits under 0.15) with or after a steep rise, even if it then levels off. Where the hundredfold dose gave under 45, but over 13.5 and over 22.5 times the usual growth, a dose 1,000 times as long was run too, which counts only if its own rise is steep. All those runs start from the clean face, which a longer dose can poison sooner, so a rise can be missed. The amounts are given up to 400 °C, and not for the further runs. All four functionals put every checked deposition from a halide, a carbonyl or RuO4 too far uphill, by about half of its enthalpy's mean size, so a lack of growth, or etching, may be false even where they agree.", "doubt": "As the precursor lands, a ligand already lets go of much of its hold on the metal, so its binding includes that, and its first barriers aren't those of the whole molecule. Whether a search finds such a form is partly chance, and can make similar precursors' binding differ by over 2 eV. The precursor's carbon has no sink in the model's main runs, so any that stays shuts the face, and limits the growth by assumption. A lack of deposition by the precursor alone, or a window's upper end, is therefore no sign that it's stable. In the other limit, if its carbon can also become graphite with no barrier, which may be too easy, the precursor alone first goes on depositing at 475 °C in rev-vdW-DF2. Only bare C atoms and chains become graphite, so any other fragments can jam the face, and delay that by over 100 K. At 325 to 350 °C in RPBE the cycles don't settle, but swing, and their mean is given. Such swings need the model's uniform layer, and may not be real. In rev-vdW-DF2 at 300 to 400 °C a dose converts or removes nearly all of the main solid in the one layer within reach, so with a deeper reach it might go on. Near or below the simulated amounts of CH3*, DFT's layers rebuild the face or react, so their saturation is unsure, and a real face may go on reacting.", "rev-vdW-DF2": {"outcomes": {"50 to 75 °C": "no growth of CuAl", "100 to 200 °C": "no growth of CuAl, with solid C favoured", "225 to 275 °C": "self-limited growth, off the film's composition, with solid C favoured", "300 to 375 °C": "self-limited growth, off the film's composition, with solid C favoured; a dose converts or removes nearly all of the main solid within reach, so the amounts may depend on that assumed depth", "400 to 425 °C": "growth, with solid C favoured; a dose converts or removes nearly all of the main solid within reach, so the amounts may depend on that assumed depth; the co-reactant by itself, from the clean face, goes on depositing its own metal", "450 °C": "growth, off the film's composition, with solid C favoured; a dose converts or removes nearly all of the main solid within reach, so the amounts may depend on that assumed depth; the co-reactant by itself, from the clean face, goes on depositing its own metal", "475 to 650 °C": "the cycles deposit an excess of the co-reactant's metal, off the film's composition; a dose converts or removes nearly all of the main solid within reach, so the amounts may depend on that assumed depth; the co-reactant by itself, from the clean face, goes on depositing its own metal"}, "°C": [100, 150, 200, 250, 300, 350, 400], "Cu in a cycle": [0.0071, 0.024, 0.13, 0.64, 3.9, 8.3, 13], "Al in a cycle": [0, 0, 0, 0.014, 0.95, 3.7, 12], "Cu from the precursor alone, with no sink for its carbon": [0, 0.0064, 0, 0.013, 0, 0, 0], "Cu from the precursor alone, if its residues can form solids, and its carbon graphite, with no barrier": [0, 0.0064, 0, 0.013, 0, 0, 0.012], "atoms from Al(CH3)3 alone, in one dose after a long exposure of the clean face": [0, 0, 0, -0.019, 0.027, 0.36, 3.6], "atoms a nm² in a cycle with longer doses of Al(CH3)3": {"375 °C": {"times as long": [1, 10, 100], "Cu": [11, 18, 26], "Al": [5.9, 23, 130]}}, "still_changing_in_the_last_cycle": "225 °C", "earlier_cycles_that_did_grow_where_the_last_doesn't,_if_ten_or_more": {"50 °C": 23, "200 °C": 30}, "C left in broken ligands by its first dose": [0.0089, 0.82, 11, 16, 16, 16, 16], "at_200_°C_where_the_cycles_give_no_growth": {"left_on_each_nm2": {"Cu*": 8.1, "cyclo[CCHCHCHCH]*": 2.4, "cyclo[CCCHCHCH]*": 0.73, "CH2*": 0.06}, "most_limiting_step": "CH3* → CH3(g), in the dose and purge of Al(CH3)3. Its barrier on the bare face is 2.46 eV. Made ten times faster both ways, it raises the growth a few cycles later from 0.13 to 0.24, the most of 7 tried that pile up no residue. Over the last 20 of 200 more cycles the mean growth is 0.22 with that haste, and 0.099 without."}}, "r²SCAN+rVV10": {"outcomes": {"50 to 125 °C": "no growth of CuAl", "150 to 225 °C": "self-limited growth, off the film's composition, with solid C favoured", "250 to 275 °C": "self-limited growth, off the film's composition, with solid C favoured; a dose converts or removes nearly all of the main solid within reach, so the amounts may depend on that assumed depth", "300 °C": "self-limited growth, off the film's composition, with solid C favoured", "325 to 350 °C": "growth, with solid C favoured; a dose converts or removes nearly all of the main solid within reach, so the amounts may depend on that assumed depth; the co-reactant by itself, from the clean face, goes on depositing its own metal", "375 °C": "growth, off the film's composition, with solid C favoured; a dose converts or removes nearly all of the main solid within reach, so the amounts may depend on that assumed depth; the co-reactant by itself, from the clean face, goes on depositing its own metal", "400 to 425 °C": "the cycles deposit an excess of the co-reactant's metal, off the film's composition, with solid C favoured; a dose converts or removes nearly all of the main solid within reach, so the amounts may depend on that assumed depth; the co-reactant by itself, from the clean face, goes on depositing its own metal", "450 to 525 °C": "the cycles deposit an excess of the co-reactant's metal, off the film's composition, with solid Al4C3 favoured; a dose converts or removes nearly all of the main solid within reach, so the amounts may depend on that assumed depth; the co-reactant by itself, from the clean face, goes on depositing its own metal", "550 to 650 °C": "the cycles deposit an excess of the co-reactant's metal, off the film's composition; a dose converts or removes nearly all of the main solid within reach, so the amounts may depend on that assumed depth; the co-reactant by itself, from the clean face, goes on depositing its own metal"}, "°C": [100, 150, 200, 250, 300, 350, 400], "Cu in a cycle": [0.017, 0.66, 0.41, 2.0, 4.6, 13, 20], "Al in a cycle": [0, 0, 0.14, 0.92, 3.0, 14, 72], "Cu from the precursor alone, with no sink for its carbon": [0, 0.015, 0.019, 0, 0, 0, 0], "Cu from the precursor alone, if its residues can form solids, and its carbon graphite, with no barrier": [0, 0.015, 0.019, 0, 0, 0, 0.022], "atoms from Al(CH3)3 alone, in one dose after a long exposure of the clean face": [0, 0, 0, 0.04, 0.76, 8.7, 69], "atoms a nm² in a cycle with longer doses of Al(CH3)3": {"300 °C": {"times as long": [1, 10, 100], "Cu": [4.6, 11, 17], "Al": [3.0, 12, 77]}}, "still_changing_in_the_last_cycle": "175 to 200 °C", "earlier_cycles_that_did_grow_where_the_last_doesn't,_if_ten_or_more": {"100 °C": 44, "125 °C": 24}, "C left in broken ligands by its first dose": [0, 0.045, 1.9, 12, 16, 16, 16], "at_125_°C_where_the_cycles_give_no_growth": {"left_on_each_nm2": {"CH3*": 7.9, "Cu*": 1.7}, "most_limiting_step": "CH3* → CH3(g), in the dose and purge of Cu(P(CH3)3)Cp. Its barrier on the bare face is 2.31 eV. Made ten times faster both ways, it raises the growth a few cycles later from 0.14 to 0.59, the most of 8 tried that pile up no residue. Over the last 20 of 200 more cycles the mean growth is 0.59 with that haste, and 0.14 without."}}, "optB88-vdW": {"outcomes": {"50 to 75 °C": "self-limited growth, off the film's composition", "100 to 200 °C": "no growth of CuAl, with solid C favoured", "225 to 275 °C": "self-limited growth, off the film's composition, with solid C favoured", "300 to 375 °C": "self-limited growth, off the film's composition, with solid C favoured; a dose converts or removes nearly all of the main solid within reach, so the amounts may depend on that assumed depth", "400 to 425 °C": "growth, with solid C favoured; a dose converts or removes nearly all of the main solid within reach, so the amounts may depend on that assumed depth; the co-reactant by itself, from the clean face, goes on depositing its own metal", "450 °C": "growth, off the film's composition, with solid C favoured; a dose converts or removes nearly all of the main solid within reach, so the amounts may depend on that assumed depth; the co-reactant by itself, from the clean face, goes on depositing its own metal", "475 °C": "the cycles deposit an excess of the co-reactant's metal, off the film's composition, with solid C favoured; a dose converts or removes nearly all of the main solid within reach, so the amounts may depend on that assumed depth; the co-reactant by itself, from the clean face, goes on depositing its own metal", "500 to 650 °C": "the cycles deposit an excess of the co-reactant's metal, off the film's composition; a dose converts or removes nearly all of the main solid within reach, so the amounts may depend on that assumed depth; the co-reactant by itself, from the clean face, goes on depositing its own metal"}, "°C": [100, 150, 200, 250, 300, 350, 400], "Cu in a cycle": [0.062, 0.014, 0.059, 0.51, 2.7, 6.0, 11], "Al in a cycle": [0, 0, 0, 0.0073, 0.43, 2.7, 9.5], "Cu from the precursor alone, with no sink for its carbon": [0, 0, 0, 0, 0.0051, 0.0067, 0], "Cu from the precursor alone, if its residues can form solids, and its carbon graphite, with no barrier": [0, 0, 0, 0, 0.0052, 0.0099, 0], "atoms from Al(CH3)3 alone, in one dose after a long exposure of the clean face": [0, 0, 0, -0.021, 0.0051, 0.28, 2.8], "atoms a nm² in a cycle with longer doses of Al(CH3)3": {"375 °C": {"times as long": [1, 10, 100], "Cu": [8.0, 17, 25], "Al": [4.3, 20, 110]}}, "still_changing_in_the_last_cycle": "50 and 250 °C", "C left in broken ligands by its first dose": [0.01, 0.92, 12, 16, 16, 16, 16]}, "RPBE": {"outcomes": {"50 to 125 °C": "no growth of CuAl", "150 to 175 °C": "no growth of CuAl, with solid C favoured", "200 to 250 °C": "self-limited growth, off the film's composition, with solid C favoured", "275 to 300 °C": "self-limited growth, off the film's composition, with solid C favoured; a dose converts or removes nearly all of the main solid within reach, so the amounts may depend on that assumed depth", "325 °C": "growth, off the film's composition, with solid C favoured; the co-reactant by itself, from the clean face, goes on depositing its own metal", "350 to 375 °C": "growth, with solid C favoured; a dose converts or removes nearly all of the main solid within reach, so the amounts may depend on that assumed depth; the co-reactant by itself, from the clean face, goes on depositing its own metal", "400 °C": "growth, off the film's composition, with solid C favoured; a dose converts or removes nearly all of the main solid within reach, so the amounts may depend on that assumed depth; the co-reactant by itself, from the clean face, goes on depositing its own metal", "425 to 650 °C": "the cycles deposit an excess of the co-reactant's metal, off the film's composition; a dose converts or removes nearly all of the main solid within reach, so the amounts may depend on that assumed depth; the co-reactant by itself, from the clean face, goes on depositing its own metal"}, "°C": [100, 150, 200, 250, 300, 350, 400], "Cu in a cycle": [0, 0.026, 0.21, 1.1, 2.7, 5.4, 15], "Al in a cycle": [0, -0.016, 0.013, 0.38, 1.2, 5.2, 32], "Cu from the precursor alone, with no sink for its carbon": [0.005, 0.0086, 0, 0, 0.019, 0, 0], "Cu from the precursor alone, if its residues can form solids, and its carbon graphite, with no barrier": [0.005, 0.0086, 0, 0, 0.019, 0, 0], "atoms from Al(CH3)3 alone, in one dose after a long exposure of the clean face": [0, 0, 0, 0.013, 0.27, 3.4, 28], "atoms a nm² in a cycle with longer doses of Al(CH3)3": {"300 °C, where a longer dose's amounts are still changing": {"times as long": [1, 10, 100], "Cu": [2.7, 5.6, 12], "Al": [1.2, 5.3, 29]}}, "still_changing_in_the_last_cycle": "75 and 175 °C", "where_the_layer_swings_from_cycle_to_cycle_so_that_the_last_ones'_mean_is_given": "325 to 350 °C", "C left in broken ligands by its first dose": [0, 0.6, 4.8, 7.0, 7.0, 6.0, 5.7], "at_175_°C_where_the_cycles_give_no_growth": {"left_on_each_nm2": {"Cu*": 8.2, "CH3*": 2.6, "cyclo[CCHCHCHCH]*": 0.78}, "most_limiting_step": "None was found within a few cycles, but making CH3* → CH3(g) ten times faster both ways helps later. Over the last 20 of 200 more cycles the mean growth is 0.13 with that haste, and 0.047 without. No other step was followed so long."}}, "rev-vdW-DF2, if every adsorbate crowds every other": {"50 to 125 °C": "no growth of CuAl", "150 to 175 °C": "no growth of CuAl, with solid C favoured", "200 °C": "self-limited growth, off the film's composition, with solid C favoured", "225 °C": "no growth of CuAl, with solid C favoured", "250 to 325 °C": "self-limited growth, off the film's composition, with solid C favoured", "350 °C": "self-limited growth, off the film's composition, with solid C favoured; a dose converts or removes nearly all of the main solid within reach, so the amounts may depend on that assumed depth", "375 °C": "growth, off the film's composition, with solid C favoured; the deposit rises steeply with a longer dose of Al(CH3)3, to several layers", "400 °C": "growth, with solid C favoured; a dose converts or removes nearly all of the main solid within reach, so the amounts may depend on that assumed depth; the co-reactant by itself, from the clean face, goes on depositing its own metal", "425 °C": "growth, off the film's composition, with solid C favoured; a dose converts or removes nearly all of the main solid within reach, so the amounts may depend on that assumed depth; the deposit rises steeply with a longer dose of Al(CH3)3, to several layers", "450 °C": "self-limited growth, with solid C favoured; a dose converts or removes nearly all of the main solid within reach, so the amounts may depend on that assumed depth", "475 to 650 °C": "growth, off the film's composition, with solid C favoured; the co-reactant by itself, from the clean face, goes on depositing its own metal"}}, "one_simulated_cycle": {"about": "Cycle 45 of rev-vdW-DF2's simulation at 300 °C, on each nm². Only the largest amounts are given.", "doses": [{"dose": "Cu(P(CH3)3)Cp", "gases_given_off_less_taken_up": {"Cu(P(CH3)3)Cp(g)": -3.9, "P(CH3)3(g)": 3.9, "AlCp(g)": 2.9, "CpH(g)": 0.53, "H2(g)": 0.11}, "left_after_its_purge": {"Cu*": 8.1, "cyclo[CCCHCHCH]*": 2.8, "cyclo[CCHCHCHCH]*": 0.38, "CH2*": 0.14}, "change_in_solids": {"Cu(s)": 12, "Cu3Al(s)": -2.7, "Cu9Al4(s)": -0.06}}, {"dose": "Al(CH3)3", "gases_given_off_less_taken_up": {"CH3(g)": 12, "Al(CH3)3(g)": -4.0, "H2(g)": 0.13, "AlH(CH3)2(g)": 0.063, "C2H2(g)": 0.0082, "Al(CH3)2Cp(g)": 0.0072}, "left_after_its_purge": {"Cu*": 8.1, "cyclo[CCCHCHCH]*": 3.1, "CH2*": 0.14, "cyclo[CCHCHCHCH]*": 0.12}, "change_in_solids": {"Cu(s)": -11, "Cu3Al(s)": 3.6, "Cu9Al4(s)": 0.08}}, {"dose": "H2", "gases_given_off_less_taken_up": {"H2(g)": -0.75, "CpH(g)": 0.47, "CH3(g)": 0.0074}, "left_after_its_purge": {"Cu*": 8.1, "cyclo[CCCHCHCH]*": 2.5, "cyclo[CCHCHCHCH]*": 0.17, "CH2*": 0.12}, "change_in_solids": {}}]}, "simulated_window_up_to_400_°C": {"rev-vdW-DF2": "none", "r²SCAN+rVV10": "none", "optB88-vdW": "none", "RPBE": "none", "agreement": "No functional has one.", "rev-vdW-DF2, if every adsorbate crowds every other": "none", "self-limited growth, without the window's other conditions": {"rev-vdW-DF2": "225 to 375 °C", "r²SCAN+rVV10": "150 to 300 °C", "optB88-vdW": "50 to 75 and 225 to 375 °C", "RPBE": "200 to 300 °C"}}}